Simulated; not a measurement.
{"formula": "ZrMnCo2Ir2Al2", "space_group": "P-4m2", "property": "magnetocrystalline anisotropy and orbital moments", "method": {"name": "r²SCAN with spin–orbit coupling, in the projected form, by second variation, summed by tetrahedra, without the spins' canting", "program": "dft", "known_error": "On 20 ferromagnetic metals in our tests, given their measured structures and orders, it had the measured easy direction for 16 and the anisotropy constant within a factor of two for 10, but another order can reverse its sign. r²SCAN has no unique form for spins that can tilt. On 60 random magnets with small cells, in the DFT code but with smearing, older PAW data and coarser k-meshes, the spin–orbit part in its multicollinear form, which we trust less, differed from the projected form's by a median of 21%, and had the other sign for 6."}, "notes": ["The anisotropy field is 2K/M, the magnetic hardness is √(K/μ₀M²), and the bound on the energy product is for a coercivity as large as that field.", "With so heavy an element, second variation can be a third off a self-consistent result.", "The anisotropy is for 0 K, and includes the dipolar energy. We haven't tested the orbital moments against measurements.", "An element's sites are numbered as they come in the structure.", "The remaining notes are on the crystal's structure and ground state.", "r²SCAN puts the magnetic metals Cr, Fe and Co too low in energy beside many of their compounds, so one that has been made can seem unstable, most of all where that element is among its competing phases.", "r²SCAN can give a metal moments that are too large, or that the real one lacks, and can choose the wrong order."], "values": {"anisotropy_constant_MJ_per_m3": 0.75, "anisotropy_energy_meV_per_magnetic_atom": 0.17, "easy_axis": "c", "direction_is_clear_of_the_k_point_error": true, "anisotropy_field_T": 3.6, "magnetic_hardness_parameter": 1.84, "bound_on_the_energy_product_kJ_per_m3": 55, "spin_magnetisation_T": 0.53, "orbital_moments_μB": {"spins along c": {"Zr": 0.0, "Mn": 0.048, "Co": 0.017, "Ir": -0.018, "Al2": 0.0}, "spins along a": {"Zr": -0.008, "Mn": 0.05, "Co": 0.02, "Ir": -0.01, "Al2": -0.004}}}, "structure": {"cell": {"a": 4.247, "c": 6.157}, "sites": [["Zr", "1a", 0, 0, 0], ["Mn", "1c", 0.5, 0.5, 0.5], ["Co", "2g", 0, 0.5, 0.2665], ["Ir", "2g", 0, 0.5, 0.7381], ["Al", "1b", 0.5, 0.5, 0], ["Al", "1d", 0, 0, 0.5]], "relaxed_in": "r²SCAN", "starting_structure": "a calculated one from the Open Quantum Materials Database"}, "ground_state": {"method": "r²SCAN", "program": "dft", "energy_above_hull_meV_per_atom": 6, "magnetic_order": "ferromagnetic"}, "notes_on_the_results": {"notes": ["Spin–orbit coupling is added to the collinear state by second variation. In r²SCAN the spin moments within atomic spheres are Zr −0.17, Mn 3.34, Co 1.26, Ir 0.04, Al1 −0.05, Al2 −0.08 μB. The magnetic atoms are taken to be those of Mn and Co.", "The easy axis is c. Spins at right angles to it, along a, cost 0.173 meV per magnetic atom more, so K = 0.75 MJ/m³, to within about 0.05 from the k-points and how they are summed.", "In meV per magnetic atom, the energy along a less that along c is made of +0.187 from spin–orbit coupling in second variation with smearing, −0.007 from removing the smearing and −0.007 from the dipolar fields between the atoms (without a sample's shape). Half the change in each element's spin–orbit energy is Zr −0.025, Mn −0.010, Co +0.011, Ir +0.080, Al +0.001. That splits what two elements cause together equally between them, and would add up to the first part if second order were exact. Here the shares add up to +0.058, which is far from it, so they are at best a rough guide to which element causes the anisotropy.", "Orbital moments are means over a site's atoms, projected on orthogonalised (Löwdin) atomic orbitals, in second variation, and positive where parallel to the atom's spin.", "The dipolar part is summed over the spin density of the run without spin–orbit coupling. It leaves out each atom's field on itself, taking an atom to be all the points that lie nearest to it.", "In its projected form, r²SCAN sees the spin density only along the direction that is being tested, so a tilt of the spins away from that direction has no exchange field. Symmetry lets the spins cant when they lie along some of these directions. The projected form leaves out the energy of that canting, which can exceed the whole anisotropy, and reverse its sign.", "By the DFT code's own check, second variation's spin–orbit part may be off even in sign, through terms of higher order in the coupling or too coarse a k-mesh.", "The finest k-mesh has 11,664 points. The directions' energies are summed on it by tetrahedra, which have no smearing but converge more slowly with the k-mesh. The density, the spin and orbital moments and the elements' shares have a Gaussian smearing of 0.1 eV. The PAW data and the cutoff, of 627 eV, are the defaults of the DFT code."]}, "run_times": {"this_property": ["r²SCAN single point (8 atoms, 432 k-points, spin-polarised): 33 s on 4 vCPUs (Intel Xeon).", "NumPy and SciPy, dipolar sum over the spin density: 4 s on 4 vCPUs (Intel Xeon).", "r²SCAN single point with force-theorem magnetic anisotropy, continued from the converged state, 2 runs (8 atoms, 432 k-points, spin-polarised): 4.8 min (3,456-point k-mesh for the non-self-consistent bands) and 11 min (11,664-point k-mesh for the non-self-consistent bands) on 4 vCPUs (Intel Xeon).", "Together these used 65 vCPU-minutes."]}}